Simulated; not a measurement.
{"formula": "RbLiFeBr4", "space_group": "I-4", "property": "orbital make-up of the electronic states", "method": {"name": "r²SCAN+U+rVV10 (U = 2.5 eV on Fe), with Löwdin's projections of the states", "program": "our DFT code", "known_error": "In our tests on eleven compounds of Cr to Ni, VASP's U, which acts on other orbitals than our DFT code's, gave the d states 1 to 9 points more of the valence edge, in one made the lowest empty state another band's, and moved the d states' centre up by up to 0.4 eV and the anion's p down by up to 0.6 in the five where those were compared, while another choice of orbitals often changes a share by 10 to 60% of itself."}, "notes": ["Our DFT code projects the states on free atoms' orbitals, made orthogonal by Löwdin's method, and our own script averages over energy, so counts and shares are approximate.", "A shell's centre is the mean energy of the middle 80% of its filled states, over all its element's atoms, and its marks are the means around their 10% and 90% points. Its count includes its share of the bonds, so a formally empty shell has one too.", "Energies are from the valence-band top, and states are counted down to −12 eV, or −17 for Rb 4p and Br 4p. A shell may have gaps between its marks, so its centre is a mean and needn't be a level. Weight in a distant band can pull a mark far out, and the centre too.", "The U lowers the filled states of the shell that it acts on and raises the empty ones, so these figures depend on its size.", "The shares of the highest filled and the lowest empty state are means over any states that are degenerate with them. Those within 0.3 eV can differ, since a flatter band nearby can outweigh that state.", "The rest of the states lies in shells that aren't named, such as most elements' outer s, or in no orbital, as between the atoms. Most metals' empty p shells aren't projected on, so their neighbours' counts and shares take in part of that weight.", "These states are calculated without spin–orbit coupling, which would split Br 4p and Rb 4p.", "The remaining notes are on the crystal's structure and ground state.", "In our tests on five chlorides and bromides, the gap in r²SCAN with a U was up to 1.5 eV too narrow.", "r²SCAN+U+rVV10 can choose the wrong magnetic order, or give one to a crystal that really has none."], "caution": "The crystal's structure or ground state is in some doubt; see the notes after the results.", "structure": {"cell": {"a": 7.389, "c": 8.766}, "sites": [["Rb", "2a", 0, 0, 0], ["Li", "2b", 0, 0, 0.5], ["Fe", "2c", 0, 0.5, 0.25], ["Br", "8g", 0.1682, 0.2398, 0.3586]], "relaxed_in": "r²SCAN+U+rVV10 (U = 2.5 eV on Fe)", "starting_structure": "a calculated one from the Alexandria database"}, "values": {"filled_shells": {"Rb 4p": {"electrons_per_atom": 6.0, "centre_eV": -9.64, "lower_mark_eV": -9.7, "upper_mark_eV": -9.6}, "Fe 3d": {"electrons_per_atom": 6.2, "centre_eV": -3.79, "lower_mark_eV": -5.1, "upper_mark_eV": -0.4}, "Br 4p": {"electrons_per_atom": 5.7, "centre_eV": -1.79, "lower_mark_eV": -3.2, "upper_mark_eV": -1.0}}, "shares_within_0.3_eV_of_the_valence_band_top_percent": {"Fe 3d": 74, "Br 4p": 24, "the rest": 2}, "shares_within_0.3_eV_of_the_conduction_band_bottom_percent": {"Fe 3d": 92, "Br 4p": 3, "the rest": 5}, "shares_of_the_highest_filled_state_percent": {"Fe 3d": 71, "Br 4p": 28, "the rest": 1}, "shares_of_the_lowest_empty_state_percent": {"Fe 3d": 93, "Br 4p": 3, "the rest": 5}, "other_spins_edge_below_the_valence_band_top_eV": 0.28, "other_spins_edge_above_the_conduction_band_bottom_eV": 1.09, "top_and_bottom_have_opposite_spins": false}, "ground_state": {"method": "r²SCAN+U+rVV10", "program": "our DFT code", "energy_above_hull_meV_per_atom": 96, "magnetic_order": "ferromagnetic", "kind_of_order_is_decided_in_this_method": false}, "notes_on_the_results": {"notes": ["The highest energy at which Rb 4p holds most of the states is −9.60 eV, and the next band begins 4.45 eV above that.", "The remaining notes are on the crystal's structure and ground state.", "The magnetic order is undecided, since the lowest states are too close to rank with confidence.", "The gap depends on the order: in r²SCAN+U+rVV10 and on the same k-points, another state, with opposed spins and no net moment, has a gap that is 0.08 eV wider.", "The electrons with a U may settle in several states, and this is the lowest that a search found in this cell."]}, "run_times": {"this_property": ["Our DFT code, r²SCAN+U+rVV10 single point with density of states (7 atoms, 5×5×5 k-mesh, 11×11×11 k-mesh for the density of states, spin-polarised): 56 s on 16 vCPUs (Intel Xeon)."]}}